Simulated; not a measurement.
{"formula": "CsYMo2O8", "space_group": "P2/c", "property": "Bader charges", "method": {"name": "r²SCAN, with Bader's analysis of the density", "program": "our DFT code", "known_error": "In our tests on over 100 crystals, our DFT code's and VASP's mean charges of an element differed by 0.01 e in the median, and by about 0.3 e at most, in perchlorates, where our DFT code's match a calculation with all the electrons."}, "notes": ["Sites are numbered by element in the order of the structure's list, and are given only where an element's atoms differ by 0.05 e or more.", "A Bader charge is not an oxidation state: in a salt it's usually smaller, and in an alloy it also counts how the atoms share the space.", "Our own script averages the atoms' charges, and gives any maximum of the density on a bond between two like atoms of a non-metal or metalloid to those atoms.", "The remaining notes are on the crystal's structure and ground state.", "In a wide-gap oxide of Ti, V, Nb, Ta, Mo or W, the gap in r²SCAN is typically 0 to 15% below the measured edge of absorption, by our tests."], "structure": {"cell": {"a": 9.654, "b": 5.036, "c": 8.002, "beta": 93.01}, "sites": [["Cs", "2e", 0, 0.0602, 0.25], ["Y", "2f", 0.5, -0.0013, 0.25], ["Mo", "4g", 0.3064, 0.4783, 0.4874], ["O", "4g", 0.1421, 0.3883, 0.9746], ["O", "4g", 0.3161, 0.26, 0.3137], ["O", "4g", 0.3157, 0.2632, 0.6637], ["O", "4g", 0.434, 0.2503, 0.9959]], "relaxed_in": "r²SCAN", "starting_structure": "a calculated one from the Materials Project"}, "values": {"mean_charges_e": {"Cs": 0.92, "Y": 2.33, "Mo": 2.74, "O": -1.09}, "charges_of_unlike_sites_e": {"O1": -0.96, "O2": -1.1, "O3": -1.1, "O4": -1.21}, "mean_basin_volumes_Å3": {"Cs": 36.7, "Y": 12.0, "Mo": 10.0, "O": 15.7}}, "ground_state": {"method": "r²SCAN", "program": "our DFT code", "energy_above_hull_meV_per_atom": 0, "magnetic_order": "none"}, "run_times": {"this_property": ["Our DFT code, r²SCAN single point with Bader charges (24 atoms, 96 k-points): 17 s on 16 vCPUs (AMD EPYC)."]}}